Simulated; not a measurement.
{"material": "Os(0001) on VB(101) (CrB structure)", "family": "metal films on borides", "design": {"metal": "Os(0001)", "substrate": "VB(101)"}, "interface": "Os(0001) on VB(101) (CrB structure)", "metal_structure": "hcp", "model": "A clean film on a clean face, at 0 K. It is strained to a common cell with at least six of its atoms to a layer, and never to a smaller one or a multiple of that, even where the two lattices match, so it usually meets the face at many different sites. The work of adhesion is the work to part them, or twice the metal's surface energy if that is less. The contact angle follows from it by the Young–Dupré equation.", "method": "r²SCAN+rVV10 with PAW at 450 eV, in the DFT code. The learned potential PET-MAD searched for the face's reconstruction and the film's placing, and DFT relaxed the lowest that it found, with the ceramic's lower half held and the film's outer layers rigid. There is no dipole correction. Each material's crystal and surface energy, and an insulator's band edges, were calculated once beforehand, and aren't among this design's timed runs.", "check_against_measurements": {"summary": "The work of adhesion was compared with published wetting, mostly read at second hand (Samsonov 1973, Passerone 2006 and 2007, and others). Nearly all is of liquid drops, whose works were divided by 0.78, the median ratio of the liquids' measured tensions to the calculated surface energies. On 18 pairs, changes were 1.21 J/m² off, against 1.36 for predicting none. All 18 were calculated to wet fully, though 13 were measured at over 90°, perhaps on oxidised faces. Each value is then twice the metal's surface energy, whatever the substrate. With one disputed pair, Cu on TiB₂, the method is no better than predicting no change. The height is unchecked. Those pairs are all on TiB₂, ZrB₂ and HfB₂, so the other borides are unchecked, as are films of Sb, Bi and compounds.", "properties": {"work of adhesion": {"bar": "missed, with an error in a change of 1.21 J/m² where at most 0.45 was allowed, and 55% of signs right where 80% were needed", "least_change_taken_as_resolved": "1.3 J/m²"}}}, "work_of_adhesion_J_per_m2": 4.72, "work_to_part_J_per_m2": 4.72, "work_to_part_before_sides_relax_J_per_m2": 6.2, "work_to_part_by_PET_MAD_J_per_m2": 4.09, "given_back_as_sides_relax_J_per_m2": {"film": 1.14, "ceramic": 0.33}, "contact_angle_degrees": 73, "metal_surface_energy_J_per_m2": 3.64, "ceramic_surface_energy_mean_of_both_faces_J_per_m2": 3.91, "first_layer_above_highest_ceramic_atom_angstrom": 1.6, "first_layer_to_nearest_ceramic_atom": {"Os–V": {"least_angstrom": 2.28, "mean_angstrom": 2.59, "film_atoms": 21, "film_atoms_near_the_least": 14, "near_means_within_angstrom": 0.35}, "Os–B": {"least_angstrom": 2.08, "mean_angstrom": 2.38, "film_atoms": 21, "film_atoms_near_the_least": 17, "near_means_within_angstrom": 0.35}}, "in_the_top_angstrom_of_a_cell_of_the_bare_face": "4 B and 2 V", "area_angstrom2": 135.2, "film_principal_strains": [0.0324, -0.0341], "angle_as_laid_between_film_shortest_in_plane_bond_and_face_shortest_repeat_degrees": 0.0, "k_mesh": [3, 2, 1], "crystals": ["VB is indexed in Cmcm, with a = 3.025 Å, b = 7.993 Å, c = 2.954 Å, as DFT relaxed it. It started from the Crystallography Open Database's entry 2107291, which PET-MAD relaxed first."], "structure_relaxed_by_PET_MAD": {"cell_angstrom": [[-8.457, 0.0, 0.0], [-4.228, -15.987, 0.0], [0.0, 0.0, 26.75]], "elements": ["V", "V", "V", "V", "V", "V", "V", "V", "B", "B", "B", "B", "B", "B", "B", "B", "V", "V", "V", "V", "V", "V", "V", "V", "B", "B", "B", "B", "B", "B", "B", "B", "V", "V", "V", "V", "V", "V", "V", "V", "B", "B", "B", "B", "B", "B", "B", "B", "V", "V", "V", "V", "V", "V", "V", "V", "B", "B", "B", "B", "B", "B", "B", "B", "V", "V", "V", "V", "B", "B", "B", "B", "V", "V", "V", "V", "B", "B", "B", "B", "V", "V", "V", "V", "V", "V", "V", "V", "B", "B", "B", "B", "B", "B", "B", "B", "V", "V", "V", "V", "V", "V", "V", "V", "B", "B", "B", "B", "B", "B", "B", "B", "V", "V", "V", "V", "V", "V", "V", "V", "B", "B", "B", "B", "B", "B", "B", "B", "Os", "Os", "Os", "Os", "Os", "Os", "Os", "Os", "Os", "Os", "Os", "Os", "Os", "Os", "Os", "Os", "Os", "Os", "Os", "Os", "Os", "Os", "Os", "Os", "Os", "Os", "Os", "Os", "Os", "Os", "Os", "Os", "Os", "Os", "Os", "Os", "Os", "Os", "Os", "Os", "Os", "Os", "Os", "Os", "Os", "Os", "Os", "Os", "Os", "Os", "Os", "Os", "Os", "Os", "Os", "Os", "Os", "Os", "Os", "Os", "Os", "Os", "Os", "Os", "Os", "Os", "Os", "Os", "Os", "Os", "Os", "Os", "Os", "Os", "Os", "Os", "Os", "Os", "Os", "Os", "Os", "Os", "Os", "Os"], "positions_angstrom": [[-7.904, -2.786, 5.536], [-3.676, -2.786, 5.536], [-7.904, -10.78, 5.536], [-3.676, -10.78, 5.536], [-5.79, -1.212, 5.536], [-1.561, -1.212, 5.536], [-5.79, -9.205, 5.536], [-10.018, -9.205, 5.536], [-7.862, -0.554, 5.5], [-3.634, -0.554, 5.5], [-7.862, -8.547, 5.5], [-3.634, -8.547, 5.5], [-5.748, -3.444, 5.5], [-1.52, -3.444, 5.5], [-5.748, -11.438, 5.5], [-9.977, -11.438, 5.5], [-6.819, -6.838, 6.544], [-2.591, -6.838, 6.544], [-6.819, -14.831, 6.544], [-11.048, -14.831, 6.544], [-4.705, -5.153, 6.545], [-8.934, -5.153, 6.545], [-4.705, -13.146, 6.545], [-8.934, -13.146, 6.545], [-6.813, -4.53, 6.384], [-2.584, -4.53, 6.384], [-6.813, -12.524, 6.384], [-11.041, -12.524, 6.384], [-4.698, -7.461, 6.384], [-8.927, -7.461, 6.384], [-4.698, -15.454, 6.384], [-8.927, -15.454, 6.384], [-5.725, -2.806, 7.592], [-1.497, -2.806, 7.592], [-5.725, -10.8, 7.592], [-9.954, -10.8, 7.592], [-7.839, -1.191, 7.592], [-3.611, -1.191, 7.592], [-7.839, -9.184, 7.592], [-3.611, -9.184, 7.592], [-5.718, -0.486, 7.57], [-1.49, -0.486, 7.57], [-5.718, -8.479, 7.57], [-9.947, -8.479, 7.57], [-7.833, -3.511, 7.57], [-3.604, -3.511, 7.57], [-7.833, -11.504, 7.57], [-3.604, -11.504, 7.57], [-4.645, -6.813, 8.627], [-8.873, -6.813, 8.627], [-4.645, -14.806, 8.627], [-8.873, -14.806, 8.627], [-6.759, -5.177, 8.627], [-2.53, -5.177, 8.627], [-6.759, -13.171, 8.627], [-10.987, -13.171, 8.627], [-4.645, -4.499, 8.627], [-8.873, -4.499, 8.627], [-4.645, -12.492, 8.627], [-8.873, -12.492, 8.627], [-6.759, -7.491, 8.627], [-2.53, -7.491, 8.627], [-6.759, -15.485, 8.627], [-10.987, -15.485, 8.627], [-7.8, -2.814, 9.719], [-3.564, -2.809, 9.687], [-7.791, -10.808, 9.726], [-3.551, -10.798, 9.713], [-7.792, -0.518, 9.687], [-3.57, -0.507, 9.69], [-7.779, -8.516, 9.726], [-3.551, -8.506, 9.711], [-5.68, -1.192, 9.702], [-1.46, -1.19, 9.69], [-5.674, -9.177, 9.729], [-9.9, -9.18, 9.736], [-5.684, -3.486, 9.697], [-1.44, -3.477, 9.709], [-5.667, -11.471, 9.708], [-9.889, -11.471, 9.719], [-6.704, -6.83, 10.763], [-2.468, -6.814, 10.746], [-6.712, -14.833, 10.756], [-10.941, -14.832, 10.746], [-4.589, -5.175, 10.708], [-8.823, -5.15, 10.778], [-4.579, -13.152, 10.734], [-8.811, -13.142, 10.802], [-6.732, -4.487, 10.726], [-2.471, -4.468, 10.717], [-6.703, -12.468, 10.735], [-10.915, -12.459, 10.744], [-4.597, -7.506, 10.726], [-8.814, -7.526, 10.739], [-4.605, -15.504, 10.701], [-8.83, -15.5, 10.741], [-5.655, -2.858, 11.868], [-1.421, -2.775, 11.958], [-5.609, -10.789, 11.841], [-9.829, -10.789, 11.922], [-7.789, -1.195, 11.807], [-3.551, -1.196, 11.83], [-7.726, -9.216, 12.018], [-3.512, -9.125, 11.938], [-5.646, -0.528, 11.828], [-1.403, -0.51, 11.761], [-5.616, -8.471, 11.86], [-9.871, -8.485, 11.885], [-7.769, -3.495, 11.872], [-3.528, -3.488, 11.759], [-7.712, -11.498, 11.867], [-3.481, -11.457, 11.848], [-4.544, -6.777, 12.727], [-8.749, -6.817, 12.701], [-4.561, -14.882, 12.755], [-8.799, -14.733, 12.801], [-6.644, -5.17, 12.747], [-2.451, -5.11, 12.758], [-6.567, -13.207, 12.754], [-10.951, -13.268, 12.743], [-4.534, -4.533, 12.696], [-8.757, -4.49, 13.009], [-4.518, -12.487, 12.804], [-8.724, -12.466, 13.002], [-6.614, -7.448, 12.911], [-2.456, -7.325, 12.84], [-6.664, -15.591, 12.845], [-10.916, -15.533, 12.813], [-11.799, -10.816, 13.989], [-12.995, -13.016, 14.832], [-14.464, -15.22, 14.847], [-8.704, -1.45, 14.551], [-10.107, -3.702, 14.718], [-11.55, -6.193, 14.84], [-12.971, -8.5, 14.726], [-14.499, -10.713, 14.67], [-15.951, -13.017, 14.91], [-17.195, -15.417, 15.071], [-11.446, -1.475, 14.2], [-12.998, -3.799, 14.664], [-14.383, -6.196, 14.838], [-15.839, -8.401, 14.713], [-17.175, -10.716, 14.613], [-18.517, -12.952, 14.897], [-11.494, -15.21, 14.845], [-14.342, -1.365, 13.918], [-15.796, -3.702, 14.722], [-8.741, -5.986, 14.852], [-10.216, -8.594, 14.308], [-11.539, -9.13, 16.838], [-12.983, -11.361, 16.854], [-14.402, -13.661, 16.967], [-12.979, -15.972, 16.912], [-10.162, -2.232, 16.919], [-11.584, -4.508, 16.876], [-12.978, -6.848, 16.957], [-14.415, -9.127, 16.868], [-15.823, -11.378, 16.922], [-17.225, -13.688, 17.047], [-15.718, -15.987, 17.024], [-12.978, -2.197, 16.854], [-14.376, -4.509, 16.862], [-15.819, -6.836, 16.929], [-17.251, -9.114, 16.872], [-10.164, -11.353, 16.918], [-11.571, -13.653, 16.955], [-18.702, -15.985, 17.016], [-15.795, -2.219, 16.9], [-8.746, -4.492, 16.941], [-10.15, -6.844, 16.928], [-11.576, -10.643, 19.094], [-12.986, -12.927, 19.094], [-14.395, -15.211, 19.094], [-8.757, -1.508, 19.094], [-10.167, -3.791, 19.094], [-11.576, -6.075, 19.094], [-12.986, -8.359, 19.094], [-14.395, -10.643, 19.094], [-15.804, -12.927, 19.094], [-17.214, -15.211, 19.094], [-11.576, -1.508, 19.094], [-12.986, -3.791, 19.094], [-14.395, -6.075, 19.094], [-15.804, -8.359, 19.094], [-17.214, -10.643, 19.094], [-18.623, -12.927, 19.094], [-11.576, -15.211, 19.094], [-14.395, -1.508, 19.094], [-15.804, -3.791, 19.094], [-8.757, -6.075, 19.094], [-10.167, -8.359, 19.094], [-11.576, -9.12, 21.25], [-12.986, -11.404, 21.25], [-14.395, -13.688, 21.25], [-12.986, -15.972, 21.25], [-10.167, -2.269, 21.25], [-11.576, -4.553, 21.25], [-12.986, -6.836, 21.25], [-14.395, -9.12, 21.25], [-15.804, -11.404, 21.25], [-17.214, -13.688, 21.25], [-15.804, -15.972, 21.25], [-12.986, -2.269, 21.25], [-14.395, -4.553, 21.25], [-15.804, -6.836, 21.25], [-17.214, -9.12, 21.25], [-10.167, -11.404, 21.25], [-11.576, -13.688, 21.25], [-18.623, -15.972, 21.25], [-15.804, -2.269, 21.25], [-8.757, -4.553, 21.25], [-10.167, -6.836, 21.25]]}, "structure_relaxed_by_DFT": {"cell_angstrom": [[-8.457, 0.0, 0.0], [-4.228, -15.987, 0.0], [0.0, 0.0, 26.75]], "elements": ["V", "V", "V", "V", "V", "V", "V", "V", "B", "B", "B", "B", "B", "B", "B", "B", "V", "V", "V", "V", "V", "V", "V", "V", "B", "B", "B", "B", "B", "B", "B", "B", "V", "V", "V", "V", "V", "V", "V", "V", "B", "B", "B", "B", "B", "B", "B", "B", "V", "V", "V", "V", "V", "V", "V", "V", "B", "B", "B", "B", "B", "B", "B", "B", "V", "V", "V", "V", "B", "B", "B", "B", "V", "V", "V", "V", "B", "B", "B", "B", "V", "V", "V", "V", "V", "V", "V", "V", "B", "B", "B", "B", "B", "B", "B", "B", "V", "V", "V", "V", "V", "V", "V", "V", "B", "B", "B", "B", "B", "B", "B", "B", "V", "V", "V", "V", "V", "V", "V", "V", "B", "B", "B", "B", "B", "B", "B", "B", "Os", "Os", "Os", "Os", "Os", "Os", "Os", "Os", "Os", "Os", "Os", "Os", "Os", "Os", "Os", "Os", "Os", "Os", "Os", "Os", "Os", "Os", "Os", "Os", "Os", "Os", "Os", "Os", "Os", "Os", "Os", "Os", "Os", "Os", "Os", "Os", "Os", "Os", "Os", "Os", "Os", "Os", "Os", "Os", "Os", "Os", "Os", "Os", "Os", "Os", "Os", "Os", "Os", "Os", "Os", "Os", "Os", "Os", "Os", "Os", "Os", "Os", "Os", "Os", "Os", "Os", "Os", "Os", "Os", "Os", "Os", "Os", "Os", "Os", "Os", "Os", "Os", "Os", "Os", "Os", "Os", "Os", "Os", "Os"], "positions_angstrom": [[-7.904, -2.786, 5.536], [-3.676, -2.786, 5.536], [-7.904, -10.78, 5.536], [-3.676, -10.78, 5.536], [-5.79, -1.212, 5.536], [-1.561, -1.212, 5.536], [-5.79, -9.205, 5.536], [-10.018, -9.205, 5.536], [-7.862, -0.554, 5.5], [-3.634, -0.554, 5.5], [-7.862, -8.547, 5.5], [-3.634, -8.547, 5.5], [-5.748, -3.444, 5.5], [-1.52, -3.444, 5.5], [-5.748, -11.438, 5.5], [-9.977, -11.438, 5.5], [-6.819, -6.838, 6.544], [-2.591, -6.838, 6.544], [-6.819, -14.831, 6.544], [-11.048, -14.831, 6.544], [-4.705, -5.153, 6.545], [-8.934, -5.153, 6.545], [-4.705, -13.146, 6.545], [-8.934, -13.146, 6.545], [-6.813, -4.53, 6.384], [-2.584, -4.53, 6.384], [-6.813, -12.524, 6.384], [-11.041, -12.524, 6.384], [-4.698, -7.461, 6.384], [-8.927, -7.461, 6.384], [-4.698, -15.454, 6.384], [-8.927, -15.454, 6.384], [-5.725, -2.806, 7.592], [-1.497, -2.806, 7.592], [-5.725, -10.8, 7.592], [-9.954, -10.8, 7.592], [-7.839, -1.191, 7.592], [-3.611, -1.191, 7.592], [-7.839, -9.184, 7.592], [-3.611, -9.184, 7.592], [-5.718, -0.486, 7.57], [-1.49, -0.486, 7.57], [-5.718, -8.479, 7.57], [-9.947, -8.479, 7.57], [-7.833, -3.511, 7.57], [-3.604, -3.511, 7.57], [-7.833, -11.504, 7.57], [-3.604, -11.504, 7.57], [-4.645, -6.813, 8.627], [-8.873, -6.813, 8.627], [-4.645, -14.806, 8.627], [-8.873, -14.806, 8.627], [-6.759, -5.177, 8.627], [-2.53, -5.177, 8.627], [-6.759, -13.171, 8.627], [-10.987, -13.171, 8.627], [-4.645, -4.499, 8.627], [-8.873, -4.499, 8.627], [-4.645, -12.492, 8.627], [-8.873, -12.492, 8.627], [-6.759, -7.491, 8.627], [-2.53, -7.491, 8.627], [-6.759, -15.485, 8.627], [-10.987, -15.485, 8.627], [-7.802, -2.823, 9.71], [-3.566, -2.812, 9.687], [-7.791, -10.81, 9.708], [-3.557, -10.799, 9.703], [-7.793, -0.512, 9.681], [-3.566, -0.503, 9.698], [-7.779, -8.518, 9.728], [-3.553, -8.506, 9.715], [-5.682, -1.185, 9.7], [-1.462, -1.184, 9.688], [-5.682, -9.172, 9.713], [-9.906, -9.183, 9.729], [-5.682, -3.489, 9.7], [-1.438, -3.478, 9.716], [-5.668, -11.473, 9.701], [-9.891, -11.468, 9.718], [-6.707, -6.83, 10.753], [-2.466, -6.822, 10.743], [-6.715, -14.821, 10.747], [-10.942, -14.818, 10.721], [-4.584, -5.182, 10.698], [-8.819, -5.159, 10.764], [-4.582, -13.156, 10.724], [-8.818, -13.137, 10.78], [-6.72, -4.492, 10.72], [-2.467, -4.472, 10.715], [-6.702, -12.458, 10.72], [-10.926, -12.454, 10.727], [-4.593, -7.511, 10.714], [-8.816, -7.534, 10.726], [-4.604, -15.51, 10.694], [-8.832, -15.502, 10.732], [-5.644, -2.854, 11.863], [-1.426, -2.791, 11.948], [-5.606, -10.78, 11.813], [-9.838, -10.802, 11.902], [-7.766, -1.206, 11.792], [-3.549, -1.185, 11.837], [-7.725, -9.2, 12.043], [-3.5, -9.126, 11.94], [-5.648, -0.515, 11.822], [-1.404, -0.525, 11.803], [-5.609, -8.481, 11.85], [-9.872, -8.498, 11.879], [-7.754, -3.505, 11.874], [-3.522, -3.492, 11.759], [-7.716, -11.481, 11.859], [-3.481, -11.435, 11.85], [-4.534, -6.781, 12.702], [-8.756, -6.84, 12.701], [-4.561, -14.832, 12.714], [-8.819, -14.717, 12.775], [-6.635, -5.179, 12.751], [-2.44, -5.127, 12.758], [-6.561, -13.174, 12.734], [-10.955, -13.232, 12.721], [-4.534, -4.55, 12.698], [-8.746, -4.519, 12.999], [-4.531, -12.422, 12.823], [-8.736, -12.473, 13.012], [-6.595, -7.448, 12.915], [-2.456, -7.346, 12.853], [-6.671, -15.546, 12.868], [-10.939, -15.515, 12.789], [-11.687, -10.815, 14.05], [-12.96, -13.046, 14.805], [-14.348, -15.304, 14.856], [-8.713, -1.469, 14.157], [-10.055, -3.679, 14.681], [-11.563, -6.192, 14.806], [-12.932, -8.519, 14.666], [-14.447, -10.753, 14.613], [-15.908, -13.061, 14.881], [-17.134, -15.451, 14.997], [-11.436, -1.519, 14.185], [-12.988, -3.757, 14.631], [-14.349, -6.217, 14.813], [-15.804, -8.442, 14.698], [-17.17, -10.747, 14.574], [-18.506, -13.006, 14.874], [-11.525, -15.26, 14.819], [-14.321, -1.38, 13.903], [-15.786, -3.663, 14.693], [-8.662, -5.989, 14.809], [-10.133, -8.557, 14.384], [-11.527, -9.16, 16.82], [-12.969, -11.406, 16.862], [-14.374, -13.7, 16.933], [-12.938, -16.023, 16.935], [-10.138, -2.262, 16.922], [-11.553, -4.532, 16.843], [-12.949, -6.871, 16.936], [-14.363, -9.16, 16.837], [-15.778, -11.411, 16.882], [-17.19, -13.723, 17.004], [-15.703, -16.023, 17.001], [-12.944, -2.221, 16.856], [-14.337, -4.526, 16.831], [-15.782, -6.858, 16.906], [-17.216, -9.148, 16.846], [-10.133, -11.39, 16.892], [-11.536, -13.684, 16.927], [-18.65, -16.02, 16.976], [-15.77, -2.243, 16.904], [-8.724, -4.522, 16.91], [-10.124, -6.873, 16.872], [-11.545, -10.677, 19.031], [-12.955, -12.96, 19.031], [-14.364, -15.244, 19.031], [-8.726, -1.541, 19.031], [-10.136, -3.825, 19.031], [-11.545, -6.109, 19.031], [-12.955, -8.393, 19.031], [-14.364, -10.677, 19.031], [-15.774, -12.96, 19.031], [-17.183, -15.244, 19.031], [-11.545, -1.541, 19.031], [-12.955, -3.825, 19.031], [-14.364, -6.109, 19.031], [-15.774, -8.393, 19.031], [-17.183, -10.677, 19.031], [-18.592, -12.96, 19.031], [-11.545, -15.244, 19.031], [-14.364, -1.541, 19.031], [-15.774, -3.825, 19.031], [-8.726, -6.109, 19.031], [-10.136, -8.393, 19.031], [-11.545, -9.154, 21.186], [-12.955, -11.438, 21.186], [-14.364, -13.722, 21.186], [-12.955, -16.006, 21.186], [-10.136, -2.303, 21.186], [-11.545, -4.586, 21.186], [-12.955, -6.87, 21.186], [-14.364, -9.154, 21.186], [-15.774, -11.438, 21.186], [-17.183, -13.722, 21.186], [-15.774, -16.006, 21.186], [-12.955, -2.303, 21.186], [-14.364, -4.586, 21.186], [-15.774, -6.87, 21.186], [-17.183, -9.154, 21.186], [-10.136, -11.438, 21.186], [-11.545, -13.722, 21.186], [-18.592, -16.006, 21.186], [-15.774, -2.303, 21.186], [-8.726, -4.586, 21.186], [-10.136, -6.87, 21.186]]}, "run_times": ["search of a film's placings with PET-MAD (212 atoms): 257 s on 16 vCPUs (AMD EPYC).", "r²SCAN+rVV10 relaxation of a slab, 5 runs (84 to 212 atoms): 82 to 2,335 s each on 16 vCPUs (Intel Xeon)."]}